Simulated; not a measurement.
{"formula": "Pd6PtZn5", "space_group": "Immm", "property": "Bader charges", "method": {"name": "r²SCAN, with Bader's analysis of the density", "program": "our DFT code", "known_error": "In our tests on over 100 crystals, our DFT code's and VASP's mean charges of an element differed by 0.01 e in the median, and by about 0.3 e at most, in perchlorates, where our DFT code's match a calculation with all the electrons."}, "notes": ["Sites are numbered by element in the order of the structure's list, and are given only where an element's atoms differ by 0.05 e or more.", "A Bader charge is not an oxidation state: in a salt it's usually smaller, and in an alloy it also counts how the atoms share the space.", "Our own script averages the atoms' charges, and gives any maximum of the density on a bond between two like atoms of a non-metal or metalloid to those atoms.", "Electrons between the atoms, as in an electride, count as an atom's unless the density has a maximum there.", "The values leave out spin–orbit coupling."], "structure": {"cell": {"a": 4.097, "b": 6.91, "c": 12.025}, "sites": [["Pd", "4g", 0, 0.2761, 0], ["Pd", "8l", 0, 0.2315, 0.3297], ["Pt", "2b", 0, 0.5, 0.5], ["Zn", "2c", 0.5, 0.5, 0], ["Zn", "4i", 0, 0, 0.1506], ["Zn", "4j", 0.5, 0, 0.3245]], "relaxed_in": "r²SCAN", "starting_structure": "a calculated one from the Alexandria database"}, "values": {"mean_charges_e": {"Pd": -0.35, "Pt": -0.53, "Zn": 0.52}, "charges_of_unlike_sites_e": {"Zn1": 0.5, "Zn2": 0.56, "Zn3": 0.5}, "mean_basin_volumes_Å3": {"Pd": 16.1, "Pt": 18.2, "Zn": 11.0}}, "ground_state": {"method": "r²SCAN", "program": "our DFT code", "energy_above_hull_meV_per_atom": 15, "magnetic_order": "none"}, "run_times": {"this_property": ["Our DFT code, r²SCAN single point with Bader charges (12 atoms, 480 k-points): 50 s on 4 vCPUs (AMD EPYC)."]}}